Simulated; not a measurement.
{"formula": "Mo2BC", "space_group": "Cmcm", "property": "the elastic constants, and the bulk, shear and Young's moduli", "method": {"name": "small strains, starting from the crystal as relaxed in BLYP", "program": "our DFT code", "run_in": "BLYP", "as_run": ["Our DFT code strained the relaxed crystal, in BLYP."], "in_general": "The cell is strained slightly along each independent direction, its atoms are relaxed, and the elastic constants are read from the stresses, in the ground state's own method and magnetic order. The moduli are Hill's means for a dense polycrystal at 0 K. They say how a perfect crystal gives at first, and nothing of when it yields or breaks. Our DFT code, VASP or ABINIT gives the forces and stresses, and our own scripts fit the constants to them. Outside our DFT code they also relax the atoms, and they correct VASP's stress for its cutoff."}, "notes": ["Our DFT code strained the relaxed crystal, in BLYP."], "structure": {"cell": {"a": 3.148, "b": 17.771, "c": 3.096}, "sites": [["Mo", "4c", 0, 0.0721, 0.25], ["Mo", "4c", 0, 0.314, 0.25], ["B", "4c", 0, 0.4732, 0.25], ["C", "4c", 0, 0.1907, 0.25]], "relaxed_in": "BLYP", "starting_structure": "a calculated one from the Materials Project"}, "values": {"bulk_modulus_in_GPa": 282, "shear_modulus_in_GPa": 158, "Young's_modulus_in_GPa": 399}, "notes_on_the_results": {"notes": ["Elastic constants in GPa (atoms relaxed under strains of about 2%, x along a and y in the plane of a and b): C₁₁ = 465, C₁₂ = 191, C₁₃ = 184, C₂₂ = 461, C₂₃ = 180, C₃₃ = 507, C₄₄ = 145, C₅₅ = 209, C₆₆ = 150.", "A polycrystal, by Hill's mean: bulk modulus 282 GPa, shear modulus 158 GPa, Young's modulus 399 GPa, Poisson's ratio 0.26."]}, "run_times": {"this_calculation": ["Our DFT code, BLYP relaxation in a fixed cell for the elastic constants, 6 runs (8 atoms, 9,702 k-points): from 81 s to 4.5 min (both of those: 5 steps) on 16 vCPUs, summing to 14 min."]}}